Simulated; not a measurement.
{"formula": "Mg2InSbN4", "space_group": "Pmn2_1", "property": "point defect", "of": {"defect": "In on Sb's site"}, "method": {"name": "r²SCAN supercell at one k-point, searched from several starting structures in PBEsol, relaxed in VASP, given its energies by single points in our DFT code, corrected for its size, and set against HSE06's band edges", "program": "VASP 6.6.1 for the supercells' structures, with our DFT code for their energies, our DFT code for the band edges and the permittivity, and pydefect 0.10.1 for the correction", "known_error": "This sort of defect wasn't checked systematically, but donors' levels deeper than 0.1 eV were 0.4 eV from measured ones on average, and anion vacancies' 0.6 eV; formation energies were 0.5 eV off for Schottky and Frenkel pairs, nearly all in halides, and a like calculation of neutral oxygen vacancies was 0.8 eV off. All those tests but the oxygen vacancies' had VASP's energies for the supercells, and not our DFT code's. The cells weren't relaxed again in our DFT code, which would usually change the energies only slightly."}, "notes": ["Charges from +4 to −2 were calculated, in a supercell of 64 atoms whose images lie 10.6 Å apart. There, at one mean-value k-point, away from Γ, VASP relaxed 25 defect structures with PBEsol, and then, with r²SCAN, the best at each charge that the defect held. A relaxation stops, often at its first step in the second functional, once it is predicted to gain under 4 meV more in the first or 8 meV in the second, and that gain is counted. One that runs out of steps may have up to 50 meV left. The size correction (after Kumagai and Oba) uses a static permittivity of 8.4 to 10.4 by axis.", "The remaining notes are on the crystal's structure and ground state.", "The gap in r²SCAN is typically 20 to 30% too narrow, by our tests."], "caution": "Some of these results are doubtful; see the notes after them.", "structure": {"cell": {"a": 6.831, "b": 5.943, "c": 5.486}, "sites": [["Mg", "4b", 0.2492, 0.167, 0], ["In", "2a", 0, 0.3351, 0.4989], ["Sb", "2a", 0, 0.6701, 0.9952], ["N", "2a", 0, 0.349, 0.1022], ["N", "2a", 0, 0.6779, 0.632], ["N", "4b", 0.2355, 0.8337, 0.1177]], "relaxed_in": "r²SCAN", "starting_structure": "a calculated one from the Alexandria database"}, "values": {"host_band_gap_eV": 2.24, "stable_charges": null, "transition_levels": [{"charges": "+4/+3", "above_valence_band_eV": null, "below_conduction_band_eV": null}, {"charges": "+3/+2", "above_valence_band_eV": null, "below_conduction_band_eV": null}, {"charges": "+2/0", "above_valence_band_eV": null, "below_conduction_band_eV": null}, {"charges": "0/-1", "above_valence_band_eV": null, "below_conduction_band_eV": null}, {"charges": "-1/-2", "above_valence_band_eV": null, "below_conduction_band_eV": null}], "formation_energy_with_fermi_level_at_valence_band_top_eV": {"+4": null, "+3": null, "+2": null, "+1": null, "0": null, "-1": 4.37, "-2": 5.99}, "formation_energy_with_fermi_level_in_mid_gap_eV": null, "growth_for_these_energies": {"chemical_potentials_from_elements_at_0_K_eV": {"In": -0.2, "Sb": -0.3}, "in_equilibrium_with": ["solid InSb from the Materials Project", "solid InN from the Materials Project"]}, "opposite_growth": {"chemical_potentials_from_elements_at_0_K_eV": {"In": -0.39, "Sb": -0.11}, "in_equilibrium_with": ["solid InSb from the Materials Project", "solid Mg₃N₂ from the Materials Project", "solid Mg₂SbN₃ from the Materials Project"], "adds_to_formation_energy_eV": 0.38}, "unpaired_electrons": {"+4": null, "+3": null, "+2": null, "0": 2, "-1": 1, "-2": 0}}, "ground_state": {"method": "r²SCAN", "program": "our DFT code", "energy_above_hull_meV_per_atom": 7, "magnetic_order": "none"}, "notes_on_the_results": {"notes": ["Aligned by the mean electrostatic potential, HSE06's valence-band top lies 0.54 eV below r²SCAN's, and its conduction-band bottom 0.16 eV above r²SCAN's, whose gap is 1.55 eV with the supercell's settings. These values leave out spin–orbit coupling, which hardly changes the ground state's gap. Unless it is said below, a deep level stays put while those edges move, so its depth changes by that edge's shift.", "The formation energies and levels are from single points in our DFT code with r²SCAN, at the same k-point, on the structures that VASP relaxed: the perfect cell's and the defect's at charges of +4, +3, +2, +1, 0, −1 and −2, and also as the trapped hole distorts it. The elements' energies are our DFT code's too, as the chemical potentials are. The structures, the spins, the orbitals that decide which states count and the relaxation that follows a capture are VASP's. So are r²SCAN's own gap and band edges above.", "At a charge of −2, it has 4 N at 2.14 Å, where Sb had 4 N at 2.00 Å. At a charge of −1, with one unpaired electron and 68% of the atoms' spin on four N, it has 4 N at 2.12 to 2.15 Å, where Sb had 4 N at 2.00 Å. At a charge of 0, with two unpaired electrons and 65% of the atoms' spin on four N, it has 4 N at 2.09 to 2.17 Å, where Sb had 4 N at 2.00 Å. At a charge of +2, it has 3 N at 2.07 to 2.37 Å, where Sb had 4 N at 2.00 Å (of which 1 N is now 2.99 Å away), and lies 0.7 Å off the site, and one N atom has moved 2.6 Å off its site, and two N have formed a bond of 1.16 Å. At a charge of +3, with one unpaired electron and 61% of the atoms' spin on two N, it has 3 N at 2.01 to 2.39 Å, where Sb had 4 N at 2.00 Å (of which 1 N is now 3.00 Å away), and lies 0.8 Å off the site, and one N atom has moved 2.5 Å off its site, and two N have formed a bond of 1.19 Å.", "By these energies the crystal can't form from N₂ at 1000 K and 1 bar (−1.03 eV for N), so, of the growths that its competing phases allow, the one that needs the least of that gas is taken, whether or not it is the best. These energies put the crystal 1 meV per atom above its competing phases of other formulas, which is within the functional's error, so it is taken as level with them, which narrows the chemical potentials' range or fixes them.", "At a charge of 0 the defect can capture an electron from the conduction-band bottom, which frees 1.13 eV. Its luminescence isn't settled, since its level (0/−1) turns on whether one of its orbitals moves with a band edge, which is in doubt, so these numbers are only for information. The atoms then move, by 1.0 amu^½ Å in mass-weighted distance, and give 0.18 eV to phonons, so the emission peaks at 0.95 eV. Of that relaxation, 0.11 eV is the correction for the cell's size, mostly for the ions' polarisation beyond it. The motion and its forces are only those within the cell. They relax too little within the cell for the phonons' energy to be told from noise, but by a classical estimate the band is 0.23 eV wide at half its height at 300 K. As it came, that energy is 63 meV, for a Huang–Rhys factor of 2.9, which is only for information. The two states' parabolas cross 1.2 eV up, which is the classical barrier to capture without light. Any error in HSE06's gap passes into these energies.", "These numbers aren't settled, and are only for information. With the Fermi level at the valence-band top, the formation energy came out at 3.26 eV at a charge of 0.", "The energy at a charge of 0 and the levels beside it aren't settled, since they turn on whether one of its orbitals shifts with a band edge from r²SCAN to HSE06. The size correction reaches 3.0 eV, so the energy at a charge of +4 and +3 is less sure. The charge +3 came out stable by no more than this method's error, so it may not be stable at all. Its structure at a charge of +4 isn't described here, and may differ by bonds that are broken or made. Each charge's spin was chosen at a k-point that splits degenerate levels, and in PBEsol unless another came close there, so a higher one may be the true one. This In has no valence electron left to give once the defect's charge is −2, so at +2 the further holes are on the host's atoms. Only the nearest neighbours are listed, so longer bonds may be left out.", "With two or more holes, this defect may have a lower structure than the search found, since the atoms around it can then bond or move in more ways than were tried. So the values that this is likeliest to change aren't given, and the others are for the structures that were found."]}, "run_times": {"this_property": ["Our DFT code, r²SCAN single point, 10 runs: from 11 s (16 atoms, 48 k-points) to 73 s (64 atoms, 1 k-point, spin-polarised, charged cell) on 4 vCPUs, summing to 7.5 min.", "Our DFT code, HSE06 single point (16 atoms, 54 k-points): 61 s on 16 vCPUs (AMD EPYC).", "Our DFT code, r²SCAN single point with band energies, 2 runs (16 atoms, 108 k-points): 18 s (bands at 4 k-points) and 32 s (bands at 14 k-points) on 4 vCPUs.", "Our DFT code, r²SCAN DFPT Γ-point phonons, permittivity and Born charges with their ground state (16 atoms, 72 k-points, 336-point k-mesh for the density and further k-points of its own for the field's response): 2.9 min on 16 vCPUs (AMD EPYC).", "pydefect, finite-size charge corrections, 36 runs: 2 to 3 s each on 4 vCPUs, summing to 91 s.", "Its runs, timed or not, include those on the perfect crystal, and any on an element, but not those behind its hull of competing phases."]}}